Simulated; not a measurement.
{"formula": "Mn2NiSn3", "space_group": "Cmmm", "property": "electric field gradients and quadrupole couplings", "method": {"name": "r²SCAN", "program": "our DFT code", "known_error": "In our tests on 74 crystals, none a known magnet or with a U, 83 quadrupole couplings lay typically 10% from the measured ones, but small ones can be far off, and in four salts with nearly degenerate d orbitals Fe's Mössbauer splittings were mostly 1.6 to 3 times too large."}, "notes": ["The gradients are for atoms at rest. Vzz is the tensor's principal value of largest size. A coupling is the size of eQVzz/h, for the isotope's tabulated quadrupole moment Q (Stone, IAEA, INDC(NDS)-0833, 2021). A site's number counts its element's sites in the structure's order.", "Spin–orbit coupling is left out, which can move the gradients at and beside Sn. In our tests it moved some heavy elements' by next to nothing, and Bi's in Bi₂Se₃ by over half.", "The gradient at Ni is less sure than the known error says. In our repeats of gradients over 0.3 × 10²¹ V/m² that passed our other checks, our DFT code's and VASP's sizes differed by over a quarter at 17 of 48 sites of Ni and 12 of 44 of Ir, against 4% of all others.", "The gradients are those of the magnetic state, whose order, uneven filling of the orbitals or slight distortion can give a site a gradient or an asymmetry that the structure's symmetry forbids. Where it makes a site's atoms differ, the largest is given. An NQR line leaves out the hyperfine field of that order, which would split it.", "The remaining notes are on the crystal's structure and ground state.", "r²SCAN puts grey tin, the reference for Sn, about 0.1 eV per atom too far below white tin, the metal (against the real difference in Mehl et al., arXiv:2010.07168). So a metal's formation energy can be about 0.1 eV too high for each Sn atom, as our fit to measured intermetallics also finds, with a wide scatter. That changes its energy above the hull only where elemental Sn is a competing phase.", "r²SCAN can give a metal moments that are too large, or that the real one lacks, and can choose the wrong order.", "r²SCAN's large moments on Mn made several metals' volumes over 5% too large in our tests."], "caution": "Some of these results are doubtful; see the notes after them.", "structure": {"cell": {"a": 5.448, "b": 9.42, "c": 4.465}, "sites": [["Mn", "4e", 0.25, 0.25, 0], ["Ni", "2a", 0, 0, 0], ["Sn", "2b", 0.5, 0, 0], ["Sn", "4j", 0, 0.1622, 0.5]], "relaxed_in": "r²SCAN", "starting_structure": "a calculated one from the Open Quantum Materials Database"}, "values": {"sites": {"Mn": {"Vzz_1e21_V_per_m2": -4.46, "asymmetry": 0.9, "Vzz_axis": "towards a neighbouring Mn", "isotope": "55Mn", "quadrupole_coupling_size_MHz": 35.6, "highest_NQR_line_MHz": 9.57}, "Ni": {"Vzz_1e21_V_per_m2": 3.24, "asymmetry": 0.5, "isotope": "61Ni", "quadrupole_coupling_size_MHz": 12.7, "highest_NQR_line_MHz": 6.6}, "Sn1": {"Vzz_1e21_V_per_m2": 35.8, "asymmetry": 0.46}, "Sn2": {"Vzz_1e21_V_per_m2": -19.0, "asymmetry": 0.21}}}, "ground_state": {"method": "r²SCAN", "program": "our DFT code", "energy_above_hull_meV_per_atom": 50, "magnetic_order": "antiferromagnetic"}, "notes_on_the_results": {"notes": ["By Löwdin's projections, Mn's d orbitals hold 5.78 electrons, and dxy + dx²−y² − (dxz + dyz)/2 − dz² is −0.12, with z along the axis of Vzz. These counts move charge from anions to cations, so they compare only between sites with like neighbours, and to about 0.03 electron. A positive imbalance makes Vzz more positive, but uneven p orbitals, which aren't counted, often outweigh it.", "At Ni, Sn1 and Sn2, a coarser mesh of k-points may change the gradient by up to a quarter, or by 0.04 × 10²¹ V/m² where it is small.", "Where the asymmetry is near 1, Vzz's sign and axis say little."]}, "run_times": {"this_property": ["Our DFT code, r²SCAN single point with electric field gradients, 2 runs (12 atoms, spin-polarised): 24 s (384 k-points) and 48 s (864 k-points) on 16 vCPUs (AMD EPYC).", "Our DFT code, r²SCAN single point (12 atoms, 384 k-points, spin-polarised): 36 s on 16 vCPUs (AMD EPYC).", "Together these used 29 vCPU-minutes."]}}